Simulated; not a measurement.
{"formula": "ZrCo4Sn6", "space_group": "I-42m", "property": "magnetic ground state among collinear orders", "method": {"name": "r²SCAN", "program": "dft", "known_error": "On metals of V to Ni other than oxides and halides in our tests, it told rightly whether a magnet has a net moment or is an antiferromagnet in 82 of 96, made strong magnets' net moments 14% too large on average, and gave moments to 13 of 22 that have no magnetic order. Its competing phases and elements may have used any of our builds. Put on one zero, their energies agreed within 0.13 meV per atom in nine of ten, but about one magnetic run in fifty ended in another state."}, "notes": ["The moments are spins alone, and a site's is that within a sphere whose radius is about 0.4 of its atom's shortest bond.", "The values with spin–orbit coupling rest on a further run, with no atom moved and the spins started along c. All the others leave it out.", "Moments that are too large can reverse the polarisation's sign, as they do in iron.", "r²SCAN puts the magnetic metals Cr, Fe and Co too low in energy beside many of their compounds, so one that has been made can seem unstable, most of all where that element is among its competing phases. r²SCAN puts grey tin, the reference for Sn, about 0.1 eV per atom too far below white tin, the metal (against the real difference in Mehl et al., arXiv:2010.07168). So a metal's formation energy can be about 0.1 eV too high for each Sn atom, as our fit to measured intermetallics also finds, with a wide scatter. That changes its energy above the hull only where elemental Sn is a competing phase.", "In our tests r²SCAN made most magnetic metals' net moments too large, a few by over half. A weak moment can be several times too large, and even a large one may not be real."], "caution": "Some of these results are doubtful; see the notes after them.", "structure": {"cell": {"a": 6.578, "c": 9.327}, "sites": [["Zr", "2a", 0, 0, 0], ["Co", "8i", 0.1813, 0.1813, 0.4301], ["Sn", "4c", 0, 0.5, 0], ["Sn", "8i", 0.1646, 0.1646, 0.712]], "relaxed_in": "r²SCAN", "starting_structure": "a calculated one from the Alexandria database"}, "values": {"magnetic_order": "ferromagnetic", "kind_of_order_is_decided_in_this_method": true, "net_moment_μB_per_formula_unit": 0.98, "magnetisation_T": 0.057, "site_moments_μB": {"Zr": 0.05, "Co": 0.29}, "spin_polarisation_at_fermi_level_percent": -14, "with_spin_orbit": {"sizes_of_spin_moments_μB": {"Co": 0.27}, "net_spin_moment_μB_per_formula_unit": 0.91}, "without_it_on_the_same_k_points": {"sizes_of_spin_moments_μB": {"Co": 0.27}, "net_spin_moment_μB_per_formula_unit": 0.92}, "list_of_orders": [{"order": "parallel spins", "energy_meV_per_magnetic_atom": 0}, {"order": "no moments", "energy_meV_per_magnetic_atom": 4.5}]}, "ground_state": {"method": "r²SCAN", "program": "dft", "energy_above_hull_meV_per_atom": 131}, "notes_on_the_results": {"notes": ["By their coarse meshes of k-points, the list's energies can be several meV off.", "The polarisation is averaged over about 0.1 eV, and is negative since it favours the minority spin.", "DFT often gives a metal weak moments that the real one lacks, so this one's may not be real.", "This is the lowest state found from nine collinear starts. The list's distances and energies, per Co, are from rougher runs with fewer k-points, on the structure relaxed from parallel spins. With the full k-points, and relaxed only where that promised a gain, the best other state lies 4.5 meV per Co higher."]}}